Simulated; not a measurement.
{"formula": "NbNiGa", "space_group": "F-43m", "property": "infrared spectrum", "method": {"name": "r²SCAN, from the harmonic vibrations at Γ and the Born charges", "program": "dft", "known_error": "In our tests of r²SCAN on 200 measured infrared and Raman lines of 41 crystals, half of the frequencies were within 1.6% and nine in ten within 7%, soft ones worst, but no intensity was compared with a measurement."}, "notes": ["By symmetry, the optical modes are 2T2, seen in both Raman and infrared spectra.", "The lines are at their harmonic, transverse frequencies. Stability away from Γ wasn't calculated. Intensities are areas, averaged over directions and for a mole of the formula as it's written. A relative one has the largest as 100. Only the main shares of the kinetic energy are given.", "The remaining notes are on the crystal's structure and ground state.", "In an intermetallic compound, boride, carbide or silicide of a transition metal, the gap in r²SCAN can be too wide as well as too narrow."], "structure": {"cell": {"a": 5.71}, "sites": [["Nb", "4a", 0, 0, 0], ["Ni", "4c", 0.25, 0.25, 0.25], ["Ga", "4b", 0.5, 0.5, 0.5]], "relaxed_in": "r²SCAN", "starting_structure": "a calculated one from the Alexandria database"}, "values": {"infrared_active_lines": 2, "strongest_line_cm-1": 271, "its_intensity_km_per_mol": 1512, "total_intensity_km_per_mol": 1529, "highest_polar_longitudinal_frequency_cm-1": 304, "lines": [{"frequency_cm-1": 222, "symmetry": "T2", "relative_intensity": 1, "raman_active": true, "kinetic_energy": "Ga 65%, Nb 33%"}, {"frequency_cm-1": 271, "symmetry": "T2", "relative_intensity": 100, "raman_active": true, "kinetic_energy": "Ni 71%, Nb 25%"}]}, "ground_state": {"method": "r²SCAN", "program": "dft", "energy_above_hull_meV_per_atom": 0, "magnetic_order": "none"}, "notes_on_the_results": {"notes": ["The Born charges, as means over directions and each element's atoms, are 3.90 for Nb, −4.55 for Ni and 0.65 for Ga. A flat surface's strongest phonon polariton, at which the permittivity is −1, lies at 303 cm⁻¹."]}, "run_times": {"this_property": ["r²SCAN DFPT Γ-point phonons, permittivity and Born charges with their ground state (3 atoms, 9×9×9 k-mesh, 14×14×14 k-mesh for the density and further k-points of its own for the field's response): 39 s on 4 vCPUs (AMD EPYC)."]}}